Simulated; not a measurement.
{"formula": "Ca5MgS6", "space_group": "C2/m", "property": "large polarons", "method": {"name": "r²SCAN, by Fröhlich's model and Feynman's solution of it, from the band masses, the Born charges and the vibrations at Γ", "program": "dft", "known_error": "In our tests on six simple semiconductors and halides, the electrons' coupling lay within 20% of the value that follows from measurements in five (listed by Devreese, arXiv:cond-mat/0004497) and was half of it in CuCl (whose measured phonon we took from memory), and holes, edges of d or f bands and compounds of Pb, Bi or Po weren't tested."}, "notes": ["Masses are in electron masses, at the polar phonons' energy from each band edge, and α is the Fröhlich coupling. The model leaves out short-range forces, which can trap a carrier whatever its α.", "Here k is in the reciprocal vectors of the cell that is given.", "The remaining notes are on the crystal's structure and ground state.", "The gap in r²SCAN is typically 20 to 30% too narrow, by our tests."], "caution": "Some of these results are doubtful; see the notes after them.", "values": {"electron_frohlich_coupling": null, "electron_polaron_binding_meV": null, "electron_polaron_mass_m_e": null, "hole_frohlich_coupling": 2.15, "hole_polaron_binding_meV": 94, "hole_polaron_mass_m_e": 1.4, "mean_longitudinal_polar_phonon_meV": 42}, "structure": {"cell": {"a": 6.885, "b": 11.929, "c": 6.882, "beta": 109.48}, "sites": [["Ca", "2a", 0, 0, 0], ["Ca", "4g", 0, 0.3327, 0], ["Ca", "4h", 0, 0.1664, 0.5], ["Mg", "2d", 0, 0.5, 0.5], ["S", "4i", 0.2592, 0, 0.7421], ["S", "8j", 0.2426, 0.3387, 0.7439]], "relaxed_in": "r²SCAN", "starting_structure": "a calculated one from the Alexandria database"}, "ground_state": {"method": "r²SCAN", "program": "dft", "energy_above_hull_meV_per_atom": 24, "magnetic_order": "none"}, "notes_on_the_results": {"notes": ["ε∞ is 4.66 and ε₀ is 12.6, and 1/ε∞ − 1/ε₀, as a mean over directions, is 0.135. The longitudinal polar modes that screen most lie between 31 and 45 meV.", "Electrons, at the zone-boundary point k = (0.5, 0.5, −0.5): the conductivity mass is 0.44, and α uses ⟨√m⟩² = 0.48. Summed over the polar modes, α is 1.69, and with a mean phonon of 42 meV the length √(ħ/2mω) is 13.7 Å. The polaron is bound by 73.0 meV, and its mass is 0.63. With the band's anisotropy, the coupling is taken to add to the polaron's mass as α = 1.90 would in a round band. By direction and band, the masses run from about 0.32 to 1.4 or more, so one mass stands for them only roughly. None of these numbers for the electrons counts as a value, since in r²SCAN another valley at the zone-boundary point k = (0, 1, 0), or a flat stretch of the band, lies within 0.05 eV of their edge, and the model leaves that out.", "Holes, at Γ: the conductivity mass is 0.91, and α uses ⟨√m⟩² = 0.78, over 3 bands. Summed over the polar modes, α is 2.15, and with a mean phonon of 42 meV the length √(ħ/2mω) is 10.7 Å. The polaron is bound by 93.5 meV, and its mass is 1.4. The bands' mixing, which is left out, would make the polaron heavier. By direction and band, the masses run from about 0.26 to 1.2 or more, so one mass stands for them only roughly."]}, "run_times": {"this_property": ["r²SCAN DFPT Γ-point phonons, permittivity and Born charges with their ground state (12 atoms, 36 k-points, further k-points of its own for the field's response): 32 s on 16 vCPUs (AMD EPYC).", "r²SCAN single point with band energies, 2 runs (12 atoms, 36 k-points): 11 s (bands at 105 k-points) and 16 s (bands at 189 k-points) on 16 vCPUs (AMD EPYC).", "r²SCAN single point with band energies, 2 runs (12 atoms, 36 k-points, bands at 5 k-points): 9 to 10 s each on 4 vCPUs (AMD EPYC).", "Together these used 17 vCPU-minutes."]}}